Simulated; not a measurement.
{"formula": "V3O(PO4)3", "space_group": "P2_1/m", "property": "relaxed structure and formation energy", "method": {"name": "r²SCAN+U (U = 1 eV on V)", "program": "dft", "known_error": "On oxides and halides with a U in our tests, it missed measured formation enthalpies by 0.03 eV per atom and volumes by 1% on average. Its competing phases and elements may have used any of our builds. Put on one zero, their energies agreed within 0.13 meV per atom in nine of ten, but about one magnetic run in fifty ended in another state."}, "notes": ["A learned potential took the relaxation's first steps, and DFT finished it. No distortion of lower symmetry was looked for, except any that an order of spins or orbitals brings, so the crystal may be unstable against one.", "The hull is built from a list of measured and predicted phases of these elements, in the same method. Most of those were relaxed by a learned potential and then loosely by DFT, which in a few left the potential's cell as it was.", "The energies of the metals with a U, and of O₂, F₂ and Cl₂, each have a shift that is fitted to measured formation enthalpies.", "A label such as V1 counts that element's sites, in the structure's order.", "The formation energy is relative to V's fitted energy, black P (measured enthalpies usually start from red P or else from white P, which lies higher) and O₂'s fitted energy.", "In our tests on oxides, the gap in r²SCAN with a U missed measured ones by 0.5 eV on average, and was about as often too wide as too narrow.", "r²SCAN+U can choose the wrong magnetic order, or give one to a crystal that really has none."], "caution": "Some of these results are doubtful; see the notes after them.", "structure": {"cell": {"a": 7.542, "b": 6.31, "c": 10.158, "beta": 98.84}, "sites": [["V", "2a", 0, 0, 0], ["V", "2e", 0.2112, 0.25, 0.5529], ["V", "2e", 0.6419, 0.25, 0.8143], ["P", "2e", 0.267, 0.25, 0.2282], ["P", "2e", 0.2979, 0.25, 0.8727], ["P", "2e", 0.7872, 0.25, 0.5236], ["O", "2e", 0.0881, 0.25, 0.1302], ["O", "2e", 0.2202, 0.25, 0.3739], ["O", "2e", 0.3414, 0.25, 0.7267], ["O", "2e", 0.496, 0.25, 0.9454], ["O", "2e", 0.6696, 0.25, 0.6314], ["O", "2e", 0.864, 0.25, 0.9083], ["O", "2e", 0.9896, 0.25, 0.5926], ["O", "4f", 0.1976, 0.0507, 0.9], ["O", "4f", 0.2459, 0.552, 0.5614], ["O", "4f", 0.3733, 0.0536, 0.2069]], "relaxed_in": "r²SCAN+U (U = 1 eV on V)", "before_relaxation": {"source": "a calculated one from the Materials Project", "space_group": "P2_1/m", "cell": {"a": 7.627, "b": 6.377, "c": 10.38, "beta": 98.98}, "sites": [["V", "2a", 0, 0, 0], ["V", "2e", 0.209, 0.25, 0.5554], ["V", "2e", 0.6445, 0.25, 0.8086], ["P", "2e", 0.2581, 0.25, 0.2328], ["P", "2e", 0.3022, 0.25, 0.8769], ["P", "2e", 0.7827, 0.25, 0.5201], ["O", "2e", 0.0815, 0.25, 0.1331], ["O", "2e", 0.2087, 0.25, 0.3754], ["O", "2e", 0.3342, 0.25, 0.7304], ["O", "2e", 0.5031, 0.25, 0.9422], ["O", "2e", 0.6617, 0.25, 0.624], ["O", "2e", 0.8679, 0.25, 0.9045], ["O", "2e", 0.9831, 0.25, 0.5912], ["O", "4f", 0.2064, 0.0503, 0.9085], ["O", "4f", 0.2494, 0.5523, 0.5642], ["O", "4f", 0.3662, 0.0545, 0.2143]]}}, "values": {"formation_energy_eV_per_atom": -2.46, "energy_above_hull_meV_per_atom": 48, "band_gap_eV": 0.46, "gap_is_direct": false, "least_direct_gap_eV": 0.52, "density_g_per_cm3": 3.15, "volume_Å3_per_atom": 12.57, "magnetic_order": "ferromagnetic", "kind_of_order_is_decided_in_this_method": false, "net_moment_μB_per_formula_unit": 4.0, "dimensions_of_bonding": 3, "is_polar": false, "nearest_neighbours_Å": {"P–O": 1.51, "V–O": 1.78}, "neighbours": {"V1": "6 O (2 at 1.95, 2 at 2.03 and 2 at 2.10 Å) [VO₆ octahedron, angles 78 to 102°]", "V2": "5 O at 1.78 to 1.92 Å [VO₅ square pyramid]", "V3": "6 O (5 at 1.80 to 1.93 and 1 at 2.30 Å) [VO₆ octahedron, uneven bonds, angles 68 to 107°]", "P1, P2 and P3": "4 O at 1.51 to 1.58 Å", "O1": "1 P at 1.55 Å and 2 V at 2.10 Å", "O2, O4, O5, O7, O8, O9 and O10": "1 P at 1.51 to 1.58 Å and 1 V at 1.78 to 1.95 Å (P–O–V 107 to 169°)", "O3": "1 P at 1.57 Å and 2 V at 1.88 and 2.30 Å", "O6": "3 V (1 at 1.80 and 2 at 2.03 Å)"}, "shortest_distances_of_other_pairs_Å": {"V–V": 3.16}, "lowest_mixture_of_other_formulas": [{"formula": "VPO4", "space_group": "Cmcm", "share_of_atoms": 0.632, "formation_energy_eV_per_atom": -2.574, "structure_is_from": "the Materials Project"}, {"formula": "VO(PO4)", "space_group": "P4/n", "share_of_atoms": 0.368, "formation_energy_eV_per_atom": -2.397, "structure_is_from": "the Materials Project"}], "energy_above_that_mixture_meV_per_atom": 48}, "notes_on_the_results": {"notes": ["Through its 6 O, V1 shares edges with 2 V, and corners with 2 V (V–O–V 127°) and 4 P. Through its 5 O, V2 shares corners with 1 V (V–O–V 135°) and 5 P. Through its 6 O, V3 shares an edge with 1 P, and corners with 3 V (V–O–V 127 to 135°) and 3 P. Through its 4 O, P1 shares corners with 5 V. Through its 4 O, P2 shares an edge with 1 V, and corners with 3 V. Through its 4 O, P3 shares corners with 4 V.", "No other structure of this formula was found to lie lower.", "The magnetic order is undecided, since the lowest states are too close to rank with confidence.", "Occupations of the d shells' natural orbitals, out of 1 for each spin, with U = 1 eV on V: V1, majority 0.98, 0.97, 0.29, 0.20, 0.14 and minority 0.22, 0.18, 0.10, 0.07, 0.05; V2, majority 0.98, 0.30, 0.29, 0.25, 0.23 and minority 0.27, 0.25, 0.19, 0.18, 0.12; V3, majority 0.98, 0.33, 0.28 × 2, 0.22 and minority 0.28, 0.26, 0.18, 0.17, 0.11.", "The electrons with a U may settle in several states, and this is the lowest that a search found in this cell.", "The band gap is indirect, from the zone-boundary point k = (0.5, 0, −0.5) to a point near k = (0.52, 0.42, −0.31). Both edges of the gap belong to the majority spin. The least direct gap within one spin lies at a point near k = (0.51, 0.35, −0.45). Here k is in the reciprocal axes of the conventional cell."]}, "run_times": {"relaxation_and_ground_state": ["The learned potential PET-OMat, first guess at the structure, which DFT may not use (38 atoms): 22 s on 4 vCPUs (AMD EPYC).", "r²SCAN+U single point, 47 runs: from 12 s (38 atoms, 18 k-points, spin-polarised) to 78 s (38 atoms, 96 k-points, spin-polarised) on 16 vCPUs (AMD EPYC), summing to 30 min.", "r²SCAN+U single point, 2 runs (38 atoms, 12 k-points, spin-polarised, light settings): 21 to 27 s each on 4 vCPUs (AMD EPYC).", "r²SCAN+U search for the lowest filling of the orbitals, 2 runs (38 atoms, 8 k-points, spin-polarised, light settings): 44 s to 5.2 min each on 4 vCPUs (AMD EPYC).", "r²SCAN+U relaxation, 2 runs (38 atoms, 48 k-points, spin-polarised): 62 s (8 steps) and 89 s (11 steps) on 16 vCPUs (AMD EPYC).", "r²SCAN+U single point with band energies, 2 runs (38 atoms, 96 k-points, spin-polarised): 62 s (bands at 51 k-points) and 84 s (bands at 115 k-points) on 16 vCPUs (AMD EPYC).", "Together these used 9.9 vCPU-hours."]}}